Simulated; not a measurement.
{"formula": "NdSmGeI2", "space_group": "P3m1", "property": "relaxed structure and formation energy", "method": {"name": "r²SCAN+rVV10", "program": "our DFT code", "known_error": "On layered crystals in our tests, it missed measured formation enthalpies by 0.08 eV per atom and volumes by 1.9% on average. Its competing phases and elements may have used any of our builds. Put on one zero, their energies agreed within 0.13 meV per atom in nine of ten, but about one magnetic run in fifty ended in another state."}, "notes": ["The values with spin–orbit coupling rest on a further run, with no atom moved. All the others leave it out. In our tests on six compounds, our DFT code and VASP differed by 0.01 eV per atom on average in the coupling's effect on the formation energy.", "The hull is built from a list of measured and predicted phases of these elements, in the same method. Most of those were relaxed by a learned potential and then loosely by DFT, which in a few left the potential's cell as it was.", "A label such as I1 counts that element's sites, in the structure's order.", "Our list of phases has no other structure of this formula, so none was compared.", "Nd and Sm are calculated as trivalent, with their 4f electrons held in the core, so those moments and levels are left out. Their PAW files are pslibrary's, regenerated with an added f projector that was set by agreement with VASP.", "With spin–orbit coupling a gap in r²SCAN+rVV10 is usually too narrow, so it needn't be nearer the real one than the gap without.", "Its values with spin–orbit coupling are our DFT code's without it, plus the changes that VASP finds in r²SCAN, since our DFT code can't add it with our PAW files that hold 4f electrons in the core."], "caution": "Some of these results are doubtful; see the notes after them.", "structure": {"cell": {"a": 4.318, "c": 10.748}, "sites": [["Nd", "1a", 0, 0, 0], ["Sm", "1b", "1/3", "2/3", 0.3014], ["Ge", "1c", "2/3", "1/3", 0.1528], ["I", "1a", 0, 0, 0.4881], ["I", "1b", "1/3", "2/3", 0.8083]], "relaxed_in": "r²SCAN+rVV10", "before_relaxation": {"source": "a calculated one from the Open Quantum Materials Database", "space_group": "P3m1", "cell": {"a": 4.352, "c": 11.045}, "sites": [["Nd", "1a", 0, 0, 0], ["Sm", "1b", "1/3", "2/3", 0.2958], ["Ge", "1c", "2/3", "1/3", 0.1498], ["I", "1a", 0, 0, 0.4782], ["I", "1b", "1/3", "2/3", 0.8133]]}}, "values": {"formation_energy_eV_per_atom": -1.448, "energy_above_hull_meV_per_atom": 3, "band_gap_eV": 0.24, "gap_is_direct": false, "least_direct_gap_eV": 0.51, "density_g_per_cm3": 5.94, "volume_Å3_per_atom": 34.7, "magnetic_order_without_4f_moments": "none", "formation_energy_with_spin_orbit_eV_per_atom": -1.432, "band_gap_with_spin_orbit_eV": 0.13, "least_direct_gap_with_spin_orbit_eV": 0.49, "dimensions_of_bonding": 2, "is_polar": true, "nearest_neighbours_Å": {"Sm–Ge": 2.96, "Nd–Ge": 2.99, "Sm–I": 3.2, "Nd–I": 3.23}, "neighbours": {"Nd": "3 Ge at 2.99 Å and 3 I at 3.23 Å", "Sm": "3 Ge at 2.96 Å and 3 I at 3.20 Å", "Ge": "3 Sm at 2.96 Å and 3 Nd at 2.99 Å", "I1": "3 Sm at 3.20 Å", "I2": "3 Nd at 3.23 Å"}, "lowest_mixture_of_other_formulas": [{"formula": "Nd2GeI2", "space_group": "R-3m", "share_of_atoms": 0.5, "formation_energy_eV_per_atom": -1.447, "structure_is_by_analogy": true}, {"formula": "Sm2GeI2", "space_group": "R-3m", "share_of_atoms": 0.5, "formation_energy_eV_per_atom": -1.454, "structure_is_by_analogy": true}], "energy_above_that_mixture_meV_per_atom": 3}, "notes_on_the_results": {"notes": ["DFT reaches this structure both by itself and after a learned potential has taken the relaxation's first steps. No distortion of lower symmetry was looked for, except any that an order of spins or orbitals brings, so the crystal may be unstable against one.", "With a gap as narrow as this crystal's, r²SCAN+rVV10 can put the wrong valley lowest, as it does in Ge.", "Through its 3 I, Nd shares corners with 6 Nd (Nd–I–Nd 84°). Through its 3 I, Sm shares corners with 6 Sm (Sm–I–Sm 85°). That count leaves out Ge.", "The strongest bonds, judged by their lengths, form layers, and the shortest contact between those is I–I at 4.25 Å.", "The formation energy is relative to double hcp Nd, rhombohedral Sm, diamond Ge and solid I₂.", "Holding 4f in the core leaves false steps in formation energy from one lanthanide to the next. The energy above the hull mostly cancels these steps. A frozen 4f shell overstates the lanthanides' contraction. In our r²SCAN tests against measured cells, insulators' volumes were typically 2% too large with Pr or Nd and 1 to 2% too small with Dy to Tm, against 0.5% too large with Y, La or Lu. Sm's empty 4f level may really lie below the conduction band, and narrow the gap. Sm is really divalent in salts such as its diiodide, but is held trivalent here. So this crystal may really lie above a mixture that holds Sm²⁺. Nd is really divalent in salts such as its diiodide, but is held trivalent here. So this crystal may really lie above a mixture that holds Nd²⁺.", "No moments survive from a start with parallel spins.", "The band gap is indirect, from Γ to M. The least direct gap lies at M.", "In VASP's r²SCAN, the gap with spin–orbit coupling is 0.16 eV, against 0.27 eV without it. Its band edges weren't searched for again with spin–orbit coupling, so its gap with that may be too wide.", "In r²SCAN+rVV10, a gap as narrow as this crystal's is often half the real one, or less."]}, "run_times": {"relaxation_and_ground_state": ["The learned potential PET-OMat, first guess at the structure, which DFT may not use (5 atoms): 14 s on 4 vCPUs (AMD EPYC).", "Our DFT code, r²SCAN+rVV10 single point, 6 runs (5 atoms): from 8 s (72 k-points, light settings) to 24 s (288 k-points) on 4 vCPUs (Intel Xeon), summing to 99 s.", "Our DFT code, r²SCAN+rVV10 relaxation, 5 runs (5 atoms): from 17 s (144 k-points, 2 steps) to 39 s (243 k-points, 5 steps) on 4 vCPUs (Intel Xeon), summing to 2.0 min.", "Our DFT code, r²SCAN+rVV10 single point with band energies, 2 runs (5 atoms, 144 k-points): 13 s (bands at 21 k-points) and 30 s (bands at 103 k-points) on 4 vCPUs (Intel Xeon)."]}}